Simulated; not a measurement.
{"formula": "C12H14N2O4Zn", "space_group": "P-1", "property": "orbital make-up of the electronic states", "method": {"name": "r²SCAN+rVV10, with Löwdin's projections of the states", "program": "our DFT code", "known_error": "In our tests on 61 crystals, our DFT code and VASP agreed within 0.05 eV on a centre and 1 point on a share nine times in ten, but another choice of orbitals often changes a share by 10 to 60% of itself, and typically moves a centre by 0.1 eV, or by 0.3 for an early metal's d and 0.7 for a metal's p."}, "notes": ["Our DFT code projects the states on free atoms' orbitals, made orthogonal by Löwdin's method, and our own script averages over energy, so counts and shares are approximate.", "A shell's centre is the mean energy of the middle 80% of its filled states, over all its element's atoms, and its marks are the means around their 10% and 90% points. Its count includes its share of the bonds, so a formally empty shell has one too.", "What a shell has below the lowest energy that is counted, as in the 2s bands of N, O and F, is left out, so its count can be short.", "In our tests against measurement (in arXiv:1505.05245 and arXiv:2007.11150), r²SCAN put the d states of Zn and Cd 1.6 to 3.2 eV too high.", "Energies are from the valence-band top, and states are counted down to −12 eV, or −17 for Zn 3d. A shell may have gaps between its marks, so its centre is a mean and needn't be a level. Weight in a distant band can pull a mark far out, and the centre too.", "The shares of the highest filled and the lowest empty state are means over any states that are degenerate with them. Those within 0.3 eV can differ, since a flatter band nearby can outweigh that state.", "The rest of the states lies in shells that aren't named, such as most elements' outer s, or in no orbital, as between the atoms. Most metals' empty p shells aren't projected on, so their neighbours' counts and shares take in part of that weight."], "caution": "The crystal's structure or ground state is in some doubt; see the notes after the results.", "structure": {"cell": {"a": 7.752, "b": 8.567, "c": 10.335, "alpha": 94.69, "beta": 103.7, "gamma": 109.71}, "sites": [["N", "2i", 0.1199, 0.3478, 0.4904], ["N", "2i", 0.2529, 0.4923, 0.5125], ["H", "2i", 0.0653, 0.2874, 0.8945], ["H", "2i", 0.0863, 0.0892, 0.9099], ["H", "2i", 0.0859, 0.5362, 0.2928], ["H", "2i", 0.1292, 0.8817, 0.0831], ["H", "2i", 0.1836, 1.0143, 0.2924], ["H", "2i", 0.1621, 0.5668, 0.9298], ["H", "2i", 0.2693, 0.4173, 0.1686], ["H", "2i", 0.3468, 0.8128, 0.4853], ["H", "2i", 0.3984, 0.045, 0.8088], ["H", "2i", 0.4071, 0.8548, 0.9792], ["H", "2i", 0.3972, 0.3285, 0.0895], ["H", "2i", 0.4061, 0.5355, 0.0669], ["H", "2i", 0.4045, 0.0893, 0.4986], ["H", "2i", 0.4585, 0.705, 0.406], ["Zn", "2i", 0.0829, 0.1673, 0.6039], ["C", "2i", 0.0152, 0.6967, 0.6367], ["C", "2i", 0.0201, 0.5908, 0.7321], ["C", "2i", 0.0119, 0.8482, 0.1293], ["C", "2i", 0.152, 0.8629, 0.6651], ["C", "2i", 0.1594, 0.6484, 0.8552], ["C", "2i", 0.2935, 0.9178, 0.7894], ["C", "2i", 0.2966, 0.8115, 0.8834], ["C", "2i", 0.3978, 0.5548, 0.6282], ["C", "2i", 0.4005, 0.4481, 0.1378], ["C", "2i", 0.4271, 0.4723, 0.7428], ["C", "2i", 0.4809, 0.7927, 0.4963], ["C", "2i", 0.4714, 0.2789, 0.3781], ["O", "2i", 0.0873, 0.8956, 0.2736], ["O", "2i", 0.1438, 0.9617, 0.5728], ["O", "2i", 0.3133, 0.329, 0.7483], ["O", "2i", 0.3249, 0.1961, 0.2851]], "relaxed_in": "r²SCAN+rVV10", "starting_structure": "a measured one from the Crystallography Open Database"}, "values": {"filled_shells": {"N 2p": {"electrons_per_atom": 3.2, "centre_eV": -4.93, "lower_mark_eV": -8.9, "upper_mark_eV": -0.4}, "H 1s": {"electrons_per_atom": 0.6, "centre_eV": -5.65, "lower_mark_eV": -9.0, "upper_mark_eV": -3.4}, "Zn 3d": {"electrons_per_atom": 9.9, "centre_eV": -5.27, "lower_mark_eV": -6.9, "upper_mark_eV": -3.6}, "C 2p": {"electrons_per_atom": 2.7, "centre_eV": -5.37, "lower_mark_eV": -9.1, "upper_mark_eV": -1.5}, "O 2p": {"electrons_per_atom": 4.7, "centre_eV": -4.56, "lower_mark_eV": -8.4, "upper_mark_eV": -1.2}}, "shares_within_0.3_eV_of_the_valence_band_top_percent": {"C 2p": 54, "O 2p": 24, "N 2p": 15, "Zn 3d": 2, "H 1s": 1, "the rest": 4}, "shares_within_0.3_eV_of_the_conduction_band_bottom_percent": {"N 2p": 45, "C 2p": 38, "O 2p": 10, "H 1s": 2, "the rest": 4}, "shares_of_the_highest_filled_state_percent": {"C 2p": 60, "O 2p": 25, "N 2p": 11, "Zn 3d": 2, "H 1s": 1, "the rest": 2}, "shares_of_the_lowest_empty_state_percent": {"N 2p": 46, "C 2p": 38, "O 2p": 10, "H 1s": 2, "the rest": 4}}, "ground_state": {"method": "r²SCAN+rVV10", "program": "our DFT code", "energy_above_hull_meV_per_atom": 227, "magnetic_order": "none"}, "notes_on_the_results": {"notes": ["The remaining notes are on the crystal's structure and ground state.", "Its volume ends 5% smaller than in the measured structure from which it began. The calculation leaves out thermal and zero-point expansion.", "In our tests on crystals of molecules, so narrow a gap in r²SCAN+rVV10 was typically 25 to 40% narrower than HSE06's, which may itself be too narrow."]}, "run_times": {"this_property": ["Our DFT code, r²SCAN+rVV10 single point with density of states (66 atoms, 48 k-points, 336-point k-mesh for the density of states): 7.5 min on 16 vCPUs (Intel Xeon)."]}}